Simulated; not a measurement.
{"formula": "Sr2ScAg3Sb4", "space_group": "P-4m2", "property": "Bader charges", "method": {"name": "r²SCAN+rVV10, with Bader's analysis of the density", "program": "our DFT code", "known_error": "In our tests on over 100 crystals, our DFT code's and VASP's mean charges of an element differed by 0.01 e in the median, and by about 0.3 e at most, in perchlorates, where our DFT code's match a calculation with all the electrons."}, "notes": ["Sites are numbered by element in the order of the structure's list, and are given only where an element's atoms differ by 0.05 e or more.", "A Bader charge is not an oxidation state: in a salt it's usually smaller, and in an alloy it also counts how the atoms share the space.", "Our own script averages the atoms' charges, and gives any maximum of the density on a bond between two like atoms of a non-metal or metalloid to those atoms.", "Electrons between the atoms, as in an electride, count as an atom's unless the density has a maximum there.", "The values leave out spin–orbit coupling."], "structure": {"cell": {"a": 4.776, "c": 11.686}, "sites": [["Sr", "2g", 0, 0.5, 0.2735], ["Sc", "1a", 0, 0, 0], ["Ag", "1b", 0.5, 0.5, 0], ["Ag", "2g", 0, 0.5, 0.6314], ["Sb", "1c", 0.5, 0.5, 0.5], ["Sb", "1d", 0, 0, 0.5], ["Sb", "2g", 0, 0.5, 0.8622]], "relaxed_in": "r²SCAN+rVV10", "starting_structure": "a calculated one from the Alexandria database"}, "values": {"mean_charges_e": {"Sr": 1.44, "Sc": 1.45, "Ag": -0.34, "Sb": -0.82}, "charges_of_unlike_sites_e": {"Sb1": -0.44, "Sb2": -0.45, "Sb3": -1.2}, "mean_basin_volumes_Å3": {"Sr": 21.4, "Sc": 14.2, "Ag": 23.8, "Sb": 34.5}}, "ground_state": {"method": "r²SCAN+rVV10", "program": "our DFT code", "energy_above_hull_meV_per_atom": 133, "magnetic_order": "none"}, "run_times": {"this_property": ["Our DFT code, r²SCAN+rVV10 single point with Bader charges (10 atoms, 384 k-points): 71 s on 4 vCPUs (Intel Xeon)."]}}